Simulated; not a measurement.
{"formula": "MgFePdPt", "space_group": "F-43m", "property": "magnetocrystalline anisotropy and orbital moments", "method": {"name": "r²SCAN with spin–orbit coupling, by second variation with a local stand-in for r²SCAN's exchange–correlation kernel in the spins' response", "program": "dft", "known_error": "We haven't tested its orbital moments against measurements."}, "notes": ["These values belong to the calculated collinear order, which may well not be the real one, and another order would have others.", "Orbital moments are means over a site's atoms, within atomic spheres, in second variation, and positive where parallel to the atom's spin.", "The finest k-mesh has 729 points, with 45 empty bands and a smearing of 0.1 eV.", "The remaining notes are on the crystal's structure and ground state.", "r²SCAN puts the magnetic metals Cr, Fe and Co too low in energy beside many of their compounds, so one that has been made can seem unstable, most of all where that element is among its competing phases.", "r²SCAN can give a metal moments that are too large, or that the real one lacks, and can choose the wrong order."], "caution": "The crystal's structure or ground state is in some doubt; see the notes after the results.", "values": {"anisotropy_constant_MJ_per_m3": null, "spin_magnetisation_T": 0.74, "orbital_moments_μB": {"spins along a": {"Fe": 0.021, "Pd": 0.019, "Pt": 0.067}}}, "structure": {"cell": {"a": 6.178}, "sites": [["Mg", "4a", 0, 0, 0], ["Fe", "4b", 0.5, 0.5, 0.5], ["Pd", "4c", 0.25, 0.25, 0.25], ["Pt", "4d", 0.75, 0.75, 0.75]], "relaxed_in": "r²SCAN", "starting_structure": "a calculated one from the Alexandria database"}, "ground_state": {"method": "r²SCAN", "program": "dft", "energy_above_hull_meV_per_atom": 72, "magnetic_order": "ferromagnetic", "kind_of_order_is_decided_in_this_method": false}, "notes_on_the_results": {"notes": ["Spin–orbit coupling is added to the collinear state by second variation. In r²SCAN the spin moments within atomic spheres are Fe 3.44, Pd 0.15, Pt 0.25 μB.", "The crystal and its order are cubic, so to second order in the coupling no direction is favoured. The fourth-order constant that is left isn't calculated. In a metal it is usually some hundredths of a MJ/m³, but can be much more where an atom has a large orbital moment.", "The remaining notes are on the crystal's structure and ground state.", "The magnetic order is undecided, since the lowest states are too close to rank with confidence."]}, "run_times": {"this_property": ["r²SCAN single point with force-theorem magnetic anisotropy (4 atoms, 9×9×9 k-mesh, spin-polarised): 27 s on 4 vCPUs (Intel Xeon)."]}}